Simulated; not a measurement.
{"formula": "MnSn2", "space_group": "I4/mcm", "property": "electric field gradients and quadrupole couplings", "method": {"name": "r²SCAN", "program": "dft", "known_error": "In our tests on 74 crystals, none a known magnet or with a U, 83 quadrupole couplings lay typically 10% from the measured ones, but small ones can be far off, and in four salts with nearly degenerate d orbitals Fe's Mössbauer splittings were mostly 1.6 to 3 times too large."}, "notes": ["The gradients are for atoms at rest. Vzz is the tensor's principal value of largest size. A coupling is the size of eQVzz/h, for the isotope's tabulated quadrupole moment Q (Stone, IAEA, INDC(NDS)-0833, 2021). A site's number counts its element's sites in the structure's order.", "Spin–orbit coupling is left out, which can move the gradients at and beside Sn. In our tests it moved some heavy elements' by next to nothing, and Bi's in Bi₂Se₃ by over half.", "The remaining notes are on the crystal's structure and ground state.", "A crystal with this formula and space group has been made, but this one began from another, predicted structure, and needn't have the same arrangement of atoms.", "r²SCAN puts grey tin, the reference for Sn, about 0.1 eV per atom too far below white tin, the metal (against the real difference in Mehl et al., arXiv:2010.07168). So a metal's formation energy can be about 0.1 eV too high for each Sn atom, as our fit to measured intermetallics also finds, with a wide scatter. That changes its energy above the hull only where elemental Sn is a competing phase.", "r²SCAN can give a metal moments that are too large, or that the real one lacks, and can choose the wrong order.", "r²SCAN's large moments on Mn made several metals' volumes over 5% too large in our tests."], "caution": "Some of these results are doubtful; see the notes after them.", "structure": {"cell": {"a": 6.701, "c": 11.579}, "sites": [["Mn", "4a", 0, 0, 0.25], ["Mn", "4c", 0, 0, 0], ["Sn", "16l", 0.1612, 0.6612, 0.1311]], "relaxed_in": "r²SCAN", "starting_structure": "a calculated one from the Alexandria database"}, "values": {"sites": {"Mn1": {"Vzz_1e21_V_per_m2": -0.64, "asymmetry": 0.0, "Vzz_axis": "along c (towards a neighbouring Mn)", "isotope": "55Mn", "quadrupole_coupling_size_MHz": 5.13, "highest_NQR_line_MHz": 1.54}, "Mn2": {"Vzz_1e21_V_per_m2": -2.45, "asymmetry": 0.0, "Vzz_axis": "along c (towards a neighbouring Mn)", "isotope": "55Mn", "quadrupole_coupling_size_MHz": 19.5, "highest_NQR_line_MHz": 5.86}, "Sn": {"Vzz_1e21_V_per_m2": -12.5, "asymmetry": 0.29}}}, "ground_state": {"method": "r²SCAN", "program": "dft", "energy_above_hull_meV_per_atom": 62, "magnetic_order": "antiferromagnetic"}, "notes_on_the_results": {"notes": ["By Löwdin's projections, Mn1's d orbitals hold 5.72 electrons, and dxy + dx²−y² − (dxz + dyz)/2 − dz² is +0.02, with z along the axis of Vzz; Mn2's d orbitals hold 5.60 electrons, and dxy + dx²−y² − (dxz + dyz)/2 − dz² is −0.04, with z along the axis of Vzz. These counts move charge from anions to cations, so they compare only between sites with like neighbours, and to about 0.03 electron. A positive imbalance makes Vzz more positive, but uneven p orbitals, which aren't counted, often outweigh it.", "At Sn, a coarser mesh of k-points may change the gradient by up to a quarter, or by 0.04 × 10²¹ V/m² where it is small.", "The gradients are those of the magnetic state, whose order, uneven filling of the orbitals or slight distortion can give a site a gradient or an asymmetry that the structure's symmetry forbids. Where it makes a site's atoms differ, the largest is given. Vzz runs from −12.5 to +11.2 at Sn. An NQR line leaves out the hyperfine field of that order, which would split it.", "The remaining notes are on the crystal's structure and ground state.", "Another structure of this formula, a measured one (COD 2207460) in space group I4/mcm too but with its atoms arranged differently, lies 12 meV per atom below the crystal.", "In its magnetic order, a distortion shifts atoms by up to 0.03 Å, which is averaged out in the structure that is given."]}, "run_times": {"this_property": ["r²SCAN single point with electric field gradients, 2 runs (12 atoms, spin-polarised): 31 s (432 k-points) and 2.1 min (800 k-points) on 16 vCPUs.", "r²SCAN single point (12 atoms, 432 k-points, spin-polarised): 43 s on 16 vCPUs (AMD EPYC).", "Together these used 54 vCPU-minutes."]}}